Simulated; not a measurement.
{"formula": "La8Co2N", "space_group": "C2/m", "property": "relaxed structure and formation energy", "method": {"name": "r²SCAN", "program": "dft", "known_error": "On alloys and other crystals with few anions or none in our tests, it missed measured formation enthalpies by 0.05 eV per atom and volumes by 1.5% on average. Its competing phases and elements may have used any of our builds. Put on one zero, their energies agreed within 0.13 meV per atom in nine of ten, but about one magnetic run in fifty ended in another state."}, "notes": ["A learned potential took the relaxation's first steps, and DFT finished it. No distortion of lower symmetry was looked for, except any that an order of spins or orbitals brings, so the crystal may be unstable against one.", "The hull is built from a list of measured and predicted phases of these elements, in the same method. Most of those were relaxed by a learned potential and then loosely by DFT, which in a few left the potential's cell as it was.", "In our tests the cohesive energies of 22 transition metals missed by 0.4 eV per atom on average, and a compound carries its elements' errors in proportion.", "The states at the Fermi level are averaged over about 0.1 eV.", "A label such as La1 counts that element's sites, in the structure's order.", "Our list of phases has no other structure of this formula, so none was compared."], "caution": "Some of these results are doubtful; see the notes after them.", "values": {"formation_energy_eV_per_atom": -0.246, "energy_above_hull_meV_per_atom": 78, "cohesive_energy_eV_per_atom": 4.4, "band_gap_eV": 0.0, "states_at_fermi_level_per_eV_per_atom": 0.87, "unenhanced_sommerfeld_coefficient_mJ_per_K2_per_mol_of_atoms": 2.04, "density_g_per_cm3": 6.35, "volume_Å3_per_atom": 29.54, "magnetic_order": "ferromagnetic", "kind_of_order_is_decided_in_this_method": true, "net_moment_μB_per_formula_unit": 1.09, "dimensions_of_bonding": 3, "is_polar": false, "nearest_neighbours_Å": {"La–N": 2.55, "La–Co": 2.61}, "neighbours": {"La1": "2 Co at 2.61 Å (92° apart) and 11 La at 3.45 to 4.04 Å", "La2": "1 N at 2.66 Å, 2 Co at 2.91 Å and 8 La at 3.68 to 3.74 Å", "La3": "2 Co at 2.95 Å (79° apart) and 8 La at 3.45 to 3.74 Å", "La4": "2 N at 2.55 Å (94° apart), 11 La at 3.46 to 3.99 Å and 1 Co at 3.49 Å", "Co": "6 La (2 at 2.61, 2 at 2.91 and 2 at 2.95 Å) [trigonal prism]", "N": "6 La (4 at 2.55 and 2 at 2.66 Å) [NLa₆ octahedron, angles 86 to 94°]"}, "shortest_distances_of_other_pairs_Å": {"Co–Co": 3.74}, "lowest_mixture_of_other_formulas": [{"formula": "La4Co", "space_group": "I4_1/amd", "share_of_atoms": 0.707, "formation_energy_eV_per_atom": -0.05, "structure_is_from": "Alexandria"}, {"formula": "La4N3", "space_group": "R-3m", "share_of_atoms": 0.212, "formation_energy_eV_per_atom": -1.336, "structure_is_from": "OQMD"}, {"formula": "LaCo", "space_group": "P6_3/mmc", "share_of_atoms": 0.081, "formation_energy_eV_per_atom": -0.07, "structure_is_from": "our own calculations"}], "energy_above_that_mixture_meV_per_atom": 78}, "structure": {"cell": {"a": 19.418, "b": 3.744, "c": 8.945, "beta": 91.98}, "sites": [["La", "4i", 0.1028, 0, 0.544], ["La", "4i", 0.1346, 0, 0.9557], ["La", "4i", 0.2723, 0, 0.6732], ["La", "4i", 0.484, 0, 0.8084], ["Co", "4i", 0.3433, 0, 0.2864], ["N", "2a", 0, 0, 0]], "relaxed_in": "r²SCAN", "before_relaxation": {"source": "a calculated one from the Alexandria database", "space_group": "C2/m", "cell": {"a": 18.87, "b": 3.745, "c": 9.026, "beta": 92.62}, "sites": [["La", "4i", 0.1013, 0, 0.5479], ["La", "4i", 0.1389, 0, 0.9627], ["La", "4i", 0.2758, 0, 0.6696], ["La", "4i", 0.4834, 0, 0.8107], ["Co", "4i", 0.3402, 0, 0.2722], ["N", "2a", 0, 0, 0]]}}, "notes_on_the_results": {"notes": ["The formation energy is relative to double hcp La, ferromagnetic fcc Co (lower in r²SCAN than its usual form) and N₂ molecules.", "DFT often gives a metal weak moments that the real one lacks, so this one's may not be real."]}, "run_times": {"relaxation_and_ground_state": ["The learned potential PET-OMat, first guess at the structure, which DFT may not use (11 atoms): 11 s on 4 vCPUs (AMD EPYC).", "r²SCAN single point, 2 runs (11 atoms): 23 s (144 k-points, light settings) and 29 s (36 k-points, spin-polarised) on 4 vCPUs (AMD EPYC).", "r²SCAN single point, 12 runs (11 atoms): from 18 s (320 k-points) to 1.7 min (144 k-points, spin-polarised, light settings) on 16 vCPUs (AMD EPYC), summing to 8.3 min.", "r²SCAN relaxation, 2 runs (11 atoms, 120 k-points): 27 s (7 steps) and 83 s (spin-polarised, 10 steps) on 16 vCPUs (AMD EPYC).", "r²SCAN single point with band energies (11 atoms, 320 k-points, bands at 220 k-points, spin-polarised): 90 s on 16 vCPUs (AMD EPYC).", "Together these used 3.2 vCPU-hours."]}}